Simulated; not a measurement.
{"formula": "BaSrCa2Te4", "space_group": "P2/m", "property": "large polarons", "method": {"name": "r²SCAN+rVV10, by Fröhlich's model and Feynman's solution of it, from the band masses, the Born charges and the vibrations at Γ, with the response to a field in r²SCAN", "program": "dft", "known_error": "In our tests on six simple semiconductors and halides, the electrons' coupling lay within 20% of the value that follows from measurements in five (listed by Devreese, arXiv:cond-mat/0004497) and was half of it in CuCl (whose measured phonon we took from memory), and holes, edges of d or f bands and compounds of Pb, Bi or Po weren't tested."}, "notes": ["Spin–orbit coupling is left out. Where an edge is made of the levels of Te, other than s levels, it can change that carrier's mass severalfold, and the other values change with the mass.", "Masses are in electron masses, at the polar phonons' energy from each band edge, and α is the Fröhlich coupling. The model leaves out short-range forces, which can trap a carrier whatever its α.", "Here k is in the reciprocal vectors of the cell that is given.", "The remaining notes are on the crystal's structure and ground state.", "The gap in r²SCAN+rVV10 is typically 20 to 30% too narrow, by our tests.", "With spin–orbit coupling a gap in r²SCAN+rVV10 is usually too narrow, so it needn't be nearer the real one than the gap without."], "values": {"electron_frohlich_coupling": null, "electron_polaron_binding_meV": null, "electron_polaron_mass_m_e": null, "hole_frohlich_coupling": 1.44, "hole_polaron_binding_meV": 33, "hole_polaron_mass_m_e": 0.59, "mean_longitudinal_polar_phonon_meV": 23}, "structure": {"cell": {"a": 8.077, "b": 4.66, "c": 8.091, "beta": 109.4}, "sites": [["Ba", "1a", 0, 0, 0], ["Sr", "1e", 0.5, 0.5, 0], ["Ca", "1f", 0, 0.5, 0.5], ["Ca", "1g", 0.5, 0, 0.5], ["Te", "2m", 0.2503, 0, 0.7331], ["Te", "2n", 0.2632, 0.5, 0.2716]], "relaxed_in": "r²SCAN+rVV10", "starting_structure": "a calculated one from the Alexandria database"}, "ground_state": {"method": "r²SCAN+rVV10", "program": "dft", "energy_above_hull_meV_per_atom": 22, "magnetic_order": "none"}, "notes_on_the_results": {"notes": ["ε∞ is 5.70 and ε₀ is 11.2, and 1/ε∞ − 1/ε₀, as a mean over directions, is 0.0858. The longitudinal polar modes that screen most lie between 18 and 26 meV.", "Electrons, at the zone-boundary point k = (0.5, 0.5, −0.5): the conductivity mass is 0.37, and α uses ⟨√m⟩² = 0.39, over 2 bands. Summed over the polar modes, α is 1.32, and with a mean phonon of 23 meV the length √(ħ/2mω) is 20.9 Å. The polaron is bound by 30.2 meV, and its mass is 0.48. None of these numbers for the electrons counts as a value, since in r²SCAN+rVV10 another valley at Γ, or a flat stretch of the band, lies within 0.05 eV of their edge, and the model leaves that out.", "Holes, at Γ: the conductivity mass is 0.44, and α uses ⟨√m⟩² = 0.46. Summed over the polar modes, α is 1.44, and with a mean phonon of 23 meV the length √(ħ/2mω) is 19.1 Å. The polaron is bound by 33.2 meV, and its mass is 0.59. With the band's anisotropy, the coupling is taken to add to the polaron's mass as α = 1.60 would in a round band. By direction and band, the masses run from about 0.20 to 0.70 or more, so one mass stands for them only roughly."]}, "run_times": {"this_property": ["r²SCAN+rVV10 finite-difference Γ-point phonons with their ground state (8 atoms, 54 k-points): 42 s on 16 vCPUs (AMD EPYC).", "r²SCAN DFPT permittivity and Born charges with their ground state (8 atoms, 54 k-points, further k-points of its own for the field's response): 69 s on 16 vCPUs (Intel Xeon).", "r²SCAN+rVV10 single point with band energies, 2 runs (8 atoms, 32 k-points, bands at 105 k-points): 10 to 13 s each on 16 vCPUs (AMD EPYC).", "r²SCAN+rVV10 single point with band energies, 2 runs (8 atoms, 32 k-points, bands at 5 k-points): 10 to 11 s each on 4 vCPUs (AMD EPYC).", "Together these used 37 vCPU-minutes."]}}